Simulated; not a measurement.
{"formula": "Pd(IO3)2", "space_group": "Pbca", "property": "relaxed structure and ground state", "method": {"name": "revPBE", "program": "dft", "in_general": "The crystal is relaxed with density functional theory in a plane-wave PAW code, using revPBE, a GGA functional, with spin. DFT starts from a learned potential's guess (PET-MAD or PET-OMat) where that lies near the starting structure, and from the starting structure too where the guess goes far. A few collinear magnetic orders are tried wherever a moment survives, and the relaxation keeps the starting symmetry unless such an order lowers it. All this is at 0 K, for perfectly ordered crystals, without zero-point energy, spin–orbit coupling, a Hubbard U or long-range dispersion forces."}, "caution": "Some of these results are doubtful; see the notes after them.", "structure": {"cell": {"a": 6.887, "b": 7.14, "c": 15.182}, "sites": [["Pd", "4a", 0, 0, 0], ["I", "8c", 0.1063, 0.1165, 0.3635], ["O", "8c", 0.0469, 0.6822, 0.6003], ["O", "8c", 0.2135, 0.0378, 0.4705], ["O", "8c", 0.1921, 0.7289, 0.3076]], "relaxed_in": "revPBE", "starting_structure": "a measured one from the Crystallography Open Database", "before_relaxation": {"space_group": "Pbca", "cell": {"a": 5.839, "b": 6.037, "c": 15.071}, "sites": [["Pd", "4a", 0, 0, 0], ["I", "8c", 0.0369, 0.0905, 0.3486], ["O", "8c", 0.1213, 0.6716, 0.6045], ["O", "8c", 0.1838, 0.0044, 0.448], ["O", "8c", 0.2449, 0.7341, 0.2859]]}}, "values": {"volume_Å3_per_atom": 20.74, "density_g_per_cm3": 4.06, "formation_energy_eV_per_atom": -0.132, "band_gap_eV": 1.28, "least_direct_gap_eV": 1.36, "magnetic_order": "none"}, "measured": ["Measured at an unlisted temperature: a = 5.839 Å, b = 6.037 Å and c = 15.071 Å (Sun et al., Inorganic Chemistry, 2010; COD 4316838). The relaxed volume is 40.5% larger. In the measured cell, the relaxed fractional coordinates put the farthest atom 0.49 Å from its measured place."], "notes_on_the_results": {"notes": ["Relaxed Pd(IO₃)₂: space group Pbca, 36 atoms in the primitive cell, 20.74 Å³ per atom, 4.06 g/cm³", "Neighbours: Pd has 4 O (2 at 2.03 and 2 at 2.04 Å) [PdO₄ square, angles 86 to 94°]. I has 3 O (1 at 1.81 and 2 at 1.87 Å) [IO₃ trigonal pyramid]. O1 has 1 I at 1.87 Å and 1 Pd at 2.03 Å (I–O–Pd 129°). O2 has 1 I at 1.87 Å and 1 Pd at 2.04 Å (I–O–Pd 128°). O3 has 1 I at 1.81 Å.", "The strongest bonds, judged by their lengths, form layers, and the shortest contact between those is O–O at 3.36 Å.", "DFT ends in this structure from a learned potential's guess, which lay near the starting structure.", "Formation energy: −0.132 eV per atom, from fcc Pd (space group Fm-3m, ferromagnetic in revPBE, unlike the real metal), solid I₂ (space group Cmce) and O₂ molecules.", "Magnetism: no moments survive from a start with parallel spins.", "Band gap (revPBE): 1.28 eV, indirect, from the zone-boundary point k = (0.5, 0.5, 0.5) to a point near k = (0, 0.24, 0). The least direct gap is 1.36 eV, at Γ. Here k is in the reciprocal axes of the conventional cell."], "on_the_method": {"caveats": ["Its layers, chains or molecules are all but unbound in this functional, so its volume probably depends on where the relaxation stopped."]}}, "run_times": {"this_calculation": ["The learned potential PET-MAD, first guess at the structure, which DFT may not use (36 atoms): 17 s on 4 vCPUs (Intel Xeon).", "revPBE single point (36 atoms, 18 k-points, spin-polarised): 47 s on 4 vCPUs (AMD EPYC).", "revPBE relaxation, 3 runs (36 atoms): from 8 s (18 k-points, 2 steps) to 27 s (18 k-points, 12 steps) on 16 vCPUs (AMD EPYC), summing to 54 s.", "revPBE single point with band energies, 2 runs (36 atoms, 18 k-points): 12 s (bands at 16 k-points) and 16 s (bands at 38 k-points) on 16 vCPUs (AMD EPYC).", "Together these used 26 vCPU-minutes."]}}